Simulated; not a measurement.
{"formula": "PtSn2", "space_group": "Fm-3m", "property": "surface energy and work function", "of": {"face": "(1 0 0)", "terminations": ["2 Sn, with Pt at 1.62 Å beneath it as cut", "Pt, with 2 Sn at 1.62 Å beneath it as cut"]}, "method": {"name": "r²SCAN on a slab", "program": "dft", "known_error": "In our r²SCAN tests, work functions were 0.2 eV too low on average and up to 0.7 (37 faces of 16 crystals), and five elements' mean surface energies within 21% of measurement; compounds' are untested."}, "notes": ["The surface stress is rough: in our test on one face of a metal, it went from 0.8 to 1.9 N/m with the mesh and the thickness.", "The cut breaks 19.0 Pt–Sn (2.81 Å) and 9.5 Sn–Sn (3.24 Å) bonds per nm², for the two new faces together.", "The slab's two sides differ, so its energy and stress are their means, and any pair of numbers is in the order of the terminations.", "The slab is bare and stoichiometric. A learned potential (PET-OMat) chose its cut and starting positions, from which r²SCAN relaxed it, with its middle held. A reconstruction may have been missed, and no other thickness was tried.", "The values leave out spin–orbit coupling."], "structure": {"cell": {"a": 6.48}, "sites": [["Pt", "4a", 0, 0, 0], ["Sn", "8c", 0.25, 0.25, 0.25]], "relaxed_in": "r²SCAN", "starting_structure": "a measured one from the Crystallography Open Database", "slab": {"atoms": 15, "thickness_A": 16.2, "surface_cell": {"a": 4.58, "b": 4.58, "gamma": 90.0}}}, "values": {"mean_surface_energy_J_per_m2": 0.92, "work_function_eV": [4.35, 4.6], "mean_tensile_surface_stress_averaged_over_directions_N_per_m": -0.2, "outer_atoms_move_out_from_slab_middle_A": [{"Sn": -0.02}, {"Pt": -0.43}]}, "ground_state": {"method": "r²SCAN", "program": "dft", "energy_above_hull_meV_per_atom": 0, "magnetic_order": "none"}, "notes_on_the_results": {"notes": ["Another cut of this face gives 0.78 J/m²."]}, "run_times": {"this_property": ["The learned potential PET-OMat, first guess at the structure, which DFT may not use (3 atoms): 8 s on 4 vCPUs (AMD EPYC).", "The learned potential PET-OMat, screening and relaxations of candidate slabs, 3 runs (at most 112 atoms): from 25 s (1 face) to 68 s (8 faces) on 16 vCPUs (Intel Xeon), summing to 2.0 min.", "r²SCAN relaxation in a fixed cell, 5 runs (cell with vacuum): from 26 s (12 atoms, 64 k-points, 4 steps) to 10 min (42 atoms, 24 k-points, 5 steps) on 16 vCPUs (AMD EPYC), summing to 21 min.", "r²SCAN single point, 6 runs: from 38 s (12 atoms, 144 k-points, cell with vacuum) to 99 s (15 atoms, 144 k-points, cell with vacuum) on 4 vCPUs (Intel Xeon), summing to 6.7 min.", "r²SCAN single point, 4 runs: from 58 s (21 atoms, 108 k-points, cell with vacuum) to 3.5 min (42 atoms, 60 k-points, cell with vacuum) on 16 vCPUs (AMD EPYC), summing to 7.2 min.", "Together these used 8.6 vCPU-hours.", "These runs were for 5 cuts of its faces together."]}}